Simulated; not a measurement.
{"formula": "AgCuS", "space_group": "Cmcm", "property": "refractive index and optical absorption", "method": {"name": "r²SCAN by independent particles, moved to HSE06's gap, without excitons, local fields, phonons or spin–orbit coupling", "program": "dft", "known_error": "In our tests on 54 crystals with direct gaps over 1.2 eV, it missed the refractive index measured below the gap by 3% on average, while Abbe numbers were about a quarter too high, and absorption near the edge was often only half the measured."}, "notes": ["The onsets share the error of HSE06's gap. In our tests on 80 compounds of Cu or Ag, HSE06 missed the measured gap by 0.35 eV on average, and was usually too narrow.", "Coordinates of k are in the reciprocal axes of the conventional cell.", "The remaining notes are on the crystal's structure and ground state.", "r²SCAN puts Cu's and Ag's filled d levels too high, so such a compound's gap is typically 0.6 to 1.1 eV too narrow, and can close."], "caution": "Some of these results are doubtful; see the notes after them.", "structure": {"cell": {"a": 3.93, "b": 6.767, "c": 8.273}, "sites": [["Ag", "4a", 0, 0, 0], ["Cu", "4c", 0, 0.4708, 0.25], ["S", "4c", 0, 0.8072, 0.25]], "relaxed_in": "r²SCAN", "starting_structure": "a measured one from the Crystallography Open Database"}, "values": {"refractive_index_at_long_wavelengths": 2.97, "electronic_permittivity": 8.85, "refractive_index_at_589_nm": 3.24, "refractive_index_at_589_nm_by_polarisation": {"along a": 3.67, "along b": 2.96, "along c": 3.06}, "birefringence_at_long_wavelengths": 0.289, "birefringence_at_589_nm": 0.709, "abbe_number": null, "onset_of_direct_absorption_at_1_per_μm_eV": 1.31, "onset_above_band_gap_eV": 0.29, "onset_of_direct_absorption_at_10_per_μm_eV": 2.31, "direct_absorption_at_589_nm_per_μm": 7.4, "efficiency_of_an_ideal_solar_cell_0.5_μm_thick_by_direct_absorption_percent": 25.3}, "ground_state": {"method": "r²SCAN", "program": "dft", "energy_above_hull_meV_per_atom": 17, "magnetic_order": "none"}, "notes_on_the_results": {"notes": ["Every transition is moved up by 0.60 eV, which makes the least direct gap 1.03 eV, as in HSE06. That is also its band gap.", "The transition across r²SCAN's least direct gap, at a point near k = (0, 0.07, 0), is weak: its Kane energy 2|p|²/m is 0.04 eV, as a mean over polarisations (0.11 along a, 0.00 along b and 0.00 along c). The first transition at that point whose mean Kane energy is 1 eV or more lies 0.31 eV higher.", "Some polarisation reaches 1 per μm at 1.29 eV, and at 1.47 eV all of them do, a spread of 0.18 eV. By axis, it is first reached at 1.46 eV along a, 1.29 eV along b and 1.47 eV along c.", "Up to 8 eV, the mean ε₂, smoothed, has peaks of 3.1 at 1.6 eV, 6.5 at 2.6 eV, 8.8 at 3.8 eV and 8.1 at 6.1 eV.", "Light of 589 nm lies above the direct gap, so the index there is the real part of a complex one, which we haven't tested and which can change fast with the wavelength. The mean index rises by 0.1272 from 656 to 486 nm, for an Abbe number of 17.6, which doesn't count, since the crystal absorbs at or near those wavelengths.", "Sunlight (AM1.5G) offers 46.8 mA/cm² above the band gap of 1.03 eV, of which a film 500 nm thick on a mirror, with no reflection at its front, absorbs 37.6. With only the radiative loss of a perfect absorber with that gap, a film's efficiency would be 25.3%. That is as uncertain as the absorption near the edge.", "The shift exceeds the gap that it corrects, so the strength of the absorption near the edge is uncertain.", "The remaining notes are on the crystal's structure and ground state.", "The crystal's relaxation began in space group Cmc2_1 with 6 atoms in the primitive cell, and ended within 0.03 Å of the higher symmetry of space group Cmcm."]}, "run_times": {"this_property": ["HSE06 single point with band energies (6 atoms, 144 k-points, bands at 5 k-points): 24 s on 16 vCPUs (AMD EPYC).", "r²SCAN single point with independent-particle optics, 2 runs (6 atoms, 288 k-points): 23 s (1 k-point for the optics, 8 empty bands) and 7.4 min (23 empty bands) on 4 vCPUs (AMD EPYC).", "Together these used 38 vCPU-minutes."]}}